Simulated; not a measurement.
{"formula": "SrWON2", "space_group": "P1", "property": "band gap", "method": {"name": "HSE06, without phonons or spin–orbit coupling, but for the values that name the coupling", "program": "dft", "known_error": "In our tests on 150 semiconductors to which it gave 1 to 4 eV, HSE06 missed the measured gap by 0.3 eV on average, and was up to about 1 eV too narrow in ionic ones."}, "notes": ["The change that spin–orbit coupling makes to the gap is from HSE06 made self-consistent with it."], "values": {"band_gap_eV": 1.42, "gap_type": "direct", "valence_top_at": "Γ", "conduction_bottom_at": "Γ", "least_direct_gap_eV": 1.42, "band_gap_with_spin_orbit_eV": 1.41, "least_direct_gap_with_spin_orbit_eV": 1.41}, "structure": {"cell": {"a": 5.613, "b": 5.664, "c": 9.802, "alpha": 74.53, "beta": 73.71, "gamma": 60.72}, "sites": [["Sr", "1a", 0, 0, 0], ["Sr", "1a", 0.2345, 0.2729, 0.2445], ["Sr", "1a", 0.4874, 0.5349, 0.4836], ["Sr", "1a", 0.7432, 0.7678, 0.7451], ["W", "1a", 0.1028, 0.1576, 0.6115], ["W", "1a", 0.386, 0.3946, 0.8575], ["W", "1a", 0.6352, 0.6164, 0.1075], ["W", "1a", 0.8409, 0.9211, 0.3731], ["O", "1a", 0.2469, 0.7507, 0.2658], ["O", "1a", 0.2693, 0.1867, 0.7797], ["O", "1a", 0.4949, 0.0039, 0.036], ["O", "1a", 0.773, 0.7159, 0.2675], ["N", "1a", 0.0091, 0.5044, 0.5214], ["N", "1a", 0.2609, 0.7146, 0.7431], ["N", "1a", 0.4762, 0.5272, 0.0013], ["N", "1a", 0.5114, 1.0057, 0.5053], ["N", "1a", 0.7396, 0.2472, 0.2466], ["N", "1a", 0.7596, 0.2258, 0.7665], ["N", "1a", 0.9836, 0.507, 1.0007], ["N", "1a", 0.9972, 0.029, 0.4967]], "relaxed_in": "r²SCAN", "starting_structure": "a calculated one from the Open Quantum Materials Database"}, "ground_state": {"method": "r²SCAN", "program": "dft", "energy_above_hull_meV_per_atom": 0, "band_gap_eV": 0.87, "band_gap_with_spin_orbit_eV": 0.85, "magnetic_order": "none"}, "run_times": {"this_property": ["HSE06 single point with band energies (20 atoms, 75 k-points, bands at 6 k-points): 55 s on 32 vCPUs (AMD EPYC).", "HSE06 single point (20 atoms, 18 k-points): 16 s on 16 vCPUs (AMD EPYC).", "HSE06+SOC single point (20 atoms, 18 k-points): 2.0 min on 16 vCPUs (AMD EPYC).", "Together these used 66 vCPU-minutes."]}}